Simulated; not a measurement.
{"formula": "LaFeO4", "space_group": "I4_1/amd", "property": "magnetic ordering temperature, exchange couplings and magnons", "method": {"name": "r²SCAN+U (U = 2.5 eV on Fe) fit to collinear orders' energies, with a classical Monte Carlo", "program": "The DFT code and UppASD 6.0.2", "known_error": "On oxides and fluorides with a U it was mostly too low, and came within a quarter of the measured ordering temperature for 7 of 9 in our first test but only 1 of 11 in a second, where it gave 0.1 to 2 times the measured one, and it was far too high for a ferromagnetic iodide."}, "notes": ["These values belong to the calculated collinear order, which may well not be the real one, and another order would have others.", "The couplings are from the energies of collinear orders, with the relaxed crystal held. 12 runs were made, in cells of up to 24 atoms. The k-meshes have 48 to 125 points.", "The model leaves out anisotropy, which can hold a collinear order against a small gain.", "The Curie–Weiss temperature is much rougher than an ordering temperature, and can have the wrong sign where couplings compete.", "A coupling's neighbours are the number of such pairs that an atom of its first site has, on average.", "With the same couplings, quantum spins S would have mean-field and Curie–Weiss temperatures (S + 1)/S times as large as these classical ones.", "With a U the couplings and magnons may still be too strong. Classical spins order too low, which can hide that in the temperature.", "The remaining notes are on the crystal's structure and ground state.", "In our tests on oxides, the gap in r²SCAN with a U missed measured ones by 0.5 eV on average, and was about as often too wide as too narrow.", "r²SCAN+U can choose the wrong magnetic order, or give one to a crystal that really has none."], "caution": "The crystal's structure or ground state is in some doubt; see the notes after the results.", "values": {"curie_temperature_K": null, "mean_field_temperature_K": null, "curie_weiss_temperature_K": 63, "model_keeps_the_order": false, "magnon_bandwidth_meV": null, "mean_spins_with_what_they_induce_μB": {"Fe": 3.0}, "chief_couplings": [{"pair": "Fe–Fe", "distance_Å": 4.05, "neighbours": 4, "J_meV": 0.42}, {"pair": "Fe–Fe", "distance_Å": 6.18, "neighbours": 4, "J_meV": 4.85}, {"pair": "Fe–Fe", "distance_Å": 6.18, "neighbours": 8, "J_meV": 0.04}, {"pair": "Fe–Fe", "distance_Å": 6.62, "neighbours": 2, "J_meV": -3.24}, {"pair": "Fe–Fe", "distance_Å": 7.38, "neighbours": 4, "J_meV": 0.33}]}, "structure": {"origin_choice": 2, "cell": {"a": 7.383, "c": 6.618}, "sites": [["La", "4a", 0, 0.75, 0.125], ["Fe", "4b", 0, 0.25, 0.375], ["O", "16h", 0, 0.0792, 0.1995]], "relaxed_in": "r²SCAN+U (U = 2.5 eV on Fe)", "starting_structure": "a calculated one from the Alexandria database"}, "ground_state": {"method": "r²SCAN+U", "program": "dft", "energy_above_hull_meV_per_atom": 204, "magnetic_order": "ferromagnetic", "kind_of_order_is_decided_in_this_method": false}, "notes_on_the_results": {"notes": ["They are fitted to E = −Σ J e·e over pairs of unit vectors, so a positive J favours parallel spins. There are 5 couplings, out to 7.4 Å, which take in those of longer bonds. The fit misses the energies by 0.03 meV per spin, where those energies span 21 meV per spin.", "All of one atom's couplings add up to: Fe +16.2 meV.", "Cooled in UppASD, the model ends in a spiral with a period of about 6.7 Å, 3.9 meV per spin below this order. That gain is 32.2% of the cooled state's energy. In that state the Fe–Fe pairs at 6.18 Å that are parallel in this order have a mean cosine of +0.11, and the Fe–Fe pairs at 6.62 Å that are parallel in this order have a mean cosine of −0.81.", "In a classical Monte Carlo (UppASD) the cooled state orders at 64 K, against 90 K in mean field. Since that state isn't the collinear order that was calculated, neither of its temperatures is given as a value.", "The remaining notes are on the crystal's structure and ground state.", "The magnetic order is undecided, since the lowest states are too close to rank with confidence.", "The gap depends on the order: in r²SCAN+U and on the same k-points, another state, with opposed spins and no net moment, has a gap that is 0.37 eV wider."]}, "run_times": {"this_property": ["r²SCAN+U single point, 7 runs (spin-polarised): from 13 s (12 atoms, 5×5×5 k-mesh) to 51 s (24 atoms, 48 k-points) on 4 vCPUs (AMD EPYC), summing to 3.8 min.", "r²SCAN+U single point, 5 runs (24 atoms, spin-polarised): from 9 s (48 k-points) to 27 s (63 k-points) on 16 vCPUs (AMD EPYC), summing to 75 s.", "UppASD, classical Heisenberg Monte Carlo temperature scan with the model's ground state (2 spins and 22 couplings per cell, supercells of some thousands of spins): 35 s on 16 vCPUs (AMD EPYC).", "Together these used 44 vCPU-minutes."]}}